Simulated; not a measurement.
{"formula": "La3AgSnS7", "space_group": "P6_3", "property": "Seebeck coefficient against doping and temperature", "of": {"carriers": "holes"}, "method": {"name": "Boltzmann equation at a constant relaxation time, on r²SCAN's bands with spin–orbit coupling", "program": "The DFT code and BoltzTraP2 26.3.1", "known_error": "In our only tests with gaps over 1 eV in r²SCAN, on three oxides and TiCoSb, whose gaps reach 2.2 eV, it fell short of all 14 measured coefficients, typically by a third. Our checks add no k-points between the lines that a note describes, so a value can occasionally be off by several times what they show, above all where many bands cross near an edge, as in a supercell."}, "notes": ["Each mass is that of one parabolic band with as many holes and the same conductivity or Seebeck coefficient.", "The values without an axis are for grains of all orientations side by side.", "While one sign of carrier conducts, the coefficient depends on how the relaxation time changes with energy, and not on its length. The second set of values has scattering in proportion to the density of states, which in doped crystals missed measurements by more, nearly always falling short, and sometimes had the wrong sign.", "The highest power factor is sought among the dopings of 10¹⁷ to 10²¹ per cm³ that give the coefficient the carriers' own sign, and leave the Fermi level within 0.5 eV of the gap.", "Doping only moves the Fermi level in the static crystal's bands, which is crude at 10²¹ per cm³. Phonon drag and polarons are left out, and whether the crystal can be so doped or so heated isn't calculated.", "The remaining notes are on the crystal's structure and ground state.", "r²SCAN puts Cu's and Ag's filled d levels too high, so such a compound's gap is typically 0.6 to 1.1 eV too narrow, and can close."], "structure": {"cell": {"a": 10.486, "c": 6.049}, "sites": [["Ag", "2a", 0, 0, 0], ["La", "6c", 0.1311, 0.359, 0.0654], ["Sn", "2b", "1/3", "2/3", 0.6435], ["S", "2b", "1/3", "2/3", 0.2541], ["S", "6c", 0.0953, 0.5788, 0.8108], ["S", "6c", 0.1003, 0.2664, 0.5392]], "relaxed_in": "r²SCAN", "starting_structure": "a calculated one from the Materials Project"}, "values": {"net_doping_per_cm3": [1e+18, 1e+19, 1e+20, 1e+21], "seebeck_coefficient_microvolt_per_K": {"300 K": [577, 381, 198, 62], "600 K": [677, 479, 284, 107], "900 K": [725, 527, 330, 140]}, "seebeck_coefficient_with_scattering_by_density_of_states_microvolt_per_K": {"300 K": [493, 297, 120, 14], "600 K": [602, 404, 212, 49], "900 K": [662, 464, 267, 85]}, "seebeck_coefficient_by_axis_microvolt_per_K": {"a": {"300 K": [575, 378, 194, 51], "600 K": [666, 468, 273, 91], "900 K": [710, 512, 314, 122]}, "c": {"300 K": [593, 397, 220, 108], "600 K": [728, 530, 336, 160], "900 K": [777, 579, 382, 189]}}, "conductivity_over_relaxation_time_1e18_per_ohm_m_s": {"300 K": [0.02, 0.2, 1.9, 12], "600 K": [0.014, 0.14, 1.3, 9.6], "900 K": [0.0096, 0.096, 0.94, 7.4]}, "conductivity_over_relaxation_time_by_axis_1e18_per_ohm_m_s": {"a": {"300 K": [0.026, 0.26, 2.4, 15], "600 K": [0.017, 0.17, 1.6, 11], "900 K": [0.011, 0.11, 1.1, 8.1]}, "c": {"300 K": [0.0079, 0.078, 0.74, 7.0], "600 K": [0.0071, 0.071, 0.7, 6.8], "900 K": [0.0064, 0.064, 0.64, 6.0]}}, "fermi_level_below_the_valence_band_top_eV": {"300 K": [-0.11, -0.04, 0.02, 0.14], "600 K": [-0.29, -0.17, -0.04, 0.11], "900 K": [-0.49, -0.31, -0.13, 0.07]}, "conductivity_mass_in_electron_masses": {"300 K": [1.4, 1.4, 1.5, 2.3], "600 K": [2.1, 2.1, 2.2, 2.9], "900 K": [2.9, 2.9, 3.0, 3.8]}, "seebeck_mass_in_electron_masses": {"300 K": [1.9, 1.9, 2.0, 2.1], "600 K": [2.1, 2.1, 2.1, 2.0], "900 K": [2.0, 2.0, 2.0, 1.8]}, "highest_power_factor_over_relaxation_time_1e10_W_per_m_K2_s": {"300 K": 7.9, "600 K": 14, "900 K": 16}, "doping_at_that_power_factor_per_cm3": {"300 K": 2e+20, "600 K": 4e+20, "900 K": 5e+20}, "seebeck_coefficient_at_that_power_factor_microvolt_per_K": {"300 K": 144, "600 K": 177, "900 K": 189}, "gap_of_these_bands_eV": 2.38}, "ground_state": {"method": "r²SCAN", "program": "dft", "energy_above_hull_meV_per_atom": 0, "magnetic_order": "none"}, "notes_on_the_results": {"notes": ["The bands have a gap of 2.38 eV, against a gap of 2.40 eV without spin–orbit coupling. r²SCAN puts empty f bands too low and filled ones too high, so these results would be unreliable if the narrow f bands of La lay near a band edge, which this calculation doesn't tell.", "Within 0.3 eV of their top, the valence bands have maxima at a point near k = (0, 0, 0.18) (2 valleys, in one spin–orbit branch), at a point near k = (0, 0, 0.22) (2 valleys, in one spin–orbit branch, 0.03 eV lower), at Γ (one valley, 0.07 eV lower), at A (one valley, in one spin–orbit branch, 0.14 eV lower) and further off at other points. Here k is in the reciprocal axes of the conventional cell. Valleys with a barrier of under 15 meV between them count as one. Where the coupling parts the spins, a valley that is named for a point may lie beside it. Where two bands cross, the interpolation can make the crossing look like a valley.", "The sums count the calculated bands' states within 1.2 eV of the band edges, with BoltzTraP2's limit on the Fermi function's argument (fd._FD_XMAX) set to 60. For the second set, our script finds the mean squared velocity at each energy in bins of 0.005 meV, on up to eight randomly shifted k-meshes.", "BoltzTraP2 interpolated the bands from 391 k-points that symmetry leaves distinct, and misses further points near the edges by about 3 meV. The crystal's lattice planes lie up to 9.1 Å apart, so each k-point near a band edge was put on a line of 16 across the zone, at right angles to those planes. As a check, the sums were repeated with lines of half as many, with other random shifts. That changes the given tables of Seebeck coefficients and conductivities by 2% or less, with a coefficient's size taken as at least 86 μV/K and at most 500."]}, "run_times": {"this_property": ["r²SCAN+SOC single point with band energies, 3 runs (24 atoms, 36 k-points): from 54 s (bands at 16 k-points) to 3.6 min (bands at 90 k-points) on 16 vCPUs (AMD EPYC), summing to 7.8 min.", "r²SCAN+SOC single point with band energies, 2 runs (24 atoms, 36 k-points, bands at 119 k-points): 4.3 to 6.7 min each on 16 vCPUs (Intel Xeon).", "BoltzTraP2, band interpolation and Boltzmann transport, 2 runs (24 atoms, 76 bands): 40 s (391 irreducible k-points) and 46 s (216 irreducible k-points) on 4 vCPUs (AMD EPYC).", "BoltzTraP2, band interpolation and search for valleys (24 atoms, 76 bands, 159 irreducible k-points): 3 s on 4 vCPUs (AMD EPYC).", "Together these used 5.1 vCPU-hours."]}}